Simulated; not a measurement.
{"formula": "BaAlSi2", "space_group": "Pnma", "property": "relaxed structure and formation energy", "method": {"name": "r²SCAN", "program": "dft", "known_error": "On alloys and other crystals with few anions or none in our tests, it missed measured formation enthalpies by 0.05 eV per atom and volumes by 1.5% on average. Its competing phases and elements may have used any of our builds. Put on one zero, their energies agreed within 0.13 meV per atom in nine of ten, but about one magnetic run in fifty ended in another state."}, "notes": ["A learned potential took the relaxation's first steps, and DFT finished it. No distortion of lower symmetry was looked for, except any that an order of spins or orbitals brings, so the crystal may be unstable against one.", "The hull is built from a list of measured and predicted phases of these elements, in the same method. Most of those were relaxed by a learned potential and then loosely by DFT, which in a few left the potential's cell as it was.", "A label such as Ba1 counts that element's sites, in the structure's order.", "The formation energy is relative to bcc Ba, fcc Al and diamond Si.", "Our list of phases has no other structure of this formula, so none was compared."], "caution": "Some of these results are doubtful; see the notes after them.", "values": {"formation_energy_eV_per_atom": -0.343, "energy_above_hull_meV_per_atom": 59, "cohesive_energy_eV_per_atom": 4.08, "band_gap_eV": 0.0, "states_at_fermi_level_per_eV_per_atom": 0.19, "unenhanced_sommerfeld_coefficient_mJ_per_K2_per_mol_of_atoms": 0.45, "density_g_per_cm3": 3.83, "volume_Å3_per_atom": 23.89, "magnetic_order": "none", "dimensions_of_bonding": 3, "is_polar": false, "nearest_neighbours_Å": {"Si–Si": 2.41, "Al–Si": 2.47, "Ba–Si": 3.35}, "neighbours": {"Ba1": "9 Si at 3.35 to 3.81 Å and 4 Al (2 at 3.57, 1 at 3.78 and 1 at 3.80 Å) [1 more Si at 4.32 Å]", "Ba2": "10 Si at 3.36 to 3.82 Å and 4 Al (1 at 3.52, 2 at 3.82 and 1 at 3.92 Å)", "Al1": "4 Si (2 at 2.52, 1 at 2.55 and 1 at 2.63 Å), 4 Al (2 at 3.01 and 2 at 3.04 Å) and 2 Ba at 3.57 Å", "Al2": "5 Si (1 at 2.47, 2 at 2.55 and 2 at 2.65 Å), 2 Al at 3.04 Å and 4 Ba (1 at 3.52, 1 at 3.80 and 2 at 3.82 Å)", "Si1": "3 Si (1 at 2.43 and 2 at 2.45 Å) and 6 Ba at 3.38 to 3.82 Å", "Si2": "2 Si at 2.41 and 2.43 Å, 3 Al (1 at 2.63 and 2 at 2.65 Å) and 4 Ba (2 at 3.35 and 2 at 3.56 Å)", "Si3": "1 Si at 2.41 Å, 2 Al at 2.55 Å and 5 Ba (1 at 3.36, 2 at 3.43 and 2 at 3.44 Å)", "Si4": "4 Al (1 at 2.47, 2 at 2.52 and 1 at 2.55 Å) and 4 Ba (2 at 3.45 and 2 at 3.48 Å)"}, "lowest_mixture_of_other_formulas": [{"formula": "BaAl2Si2", "space_group": "Pnma", "share_of_atoms": 0.625, "formation_energy_eV_per_atom": -0.369, "structure_is_from": "the Materials Project"}, {"formula": "BaSi2", "space_group": "Pnma", "share_of_atoms": 0.375, "formation_energy_eV_per_atom": -0.456, "structure_is_from": "the Materials Project"}], "energy_above_that_mixture_meV_per_atom": 59}, "structure": {"cell": {"a": 15.386, "b": 4.164, "c": 11.935}, "sites": [["Ba", "4c", 0.0785, 0.25, 0.2474], ["Ba", "4c", 0.2913, 0.25, 0.0316], ["Al", "4c", 0.0482, 0.25, 0.933], ["Al", "4c", 0.3375, 0.25, 0.3206], ["Si", "4c", 0.0353, 0.25, 0.529], ["Si", "4c", 0.0905, 0.25, 0.7199], ["Si", "4c", 0.2444, 0.25, 0.7564], ["Si", "4c", 0.3871, 0.25, 0.5177]], "relaxed_in": "r²SCAN", "before_relaxation": {"source": "a calculated one from the Alexandria database", "space_group": "Pnma", "cell": {"a": 15.338, "b": 4.213, "c": 11.918}, "sites": [["Ba", "4c", 0.0755, 0.25, 0.2464], ["Ba", "4c", 0.293, 0.25, 0.0297], ["Al", "4c", 0.0494, 0.25, 0.9327], ["Al", "4c", 0.3331, 0.25, 0.3193], ["Si", "4c", 0.0338, 0.25, 0.5288], ["Si", "4c", 0.0922, 0.25, 0.7187], ["Si", "4c", 0.2483, 0.25, 0.752], ["Si", "4c", 0.3858, 0.25, 0.518]]}}, "notes_on_the_results": {"notes": ["The states at the Fermi level are averaged over about 0.1 eV. Its bands overlap so little that this average may be what gives it most of them, so they and the Sommerfeld coefficient are only rough.", "No moments survive from a start with parallel spins.", "It has no gap, as the valence and conduction bands overlap, by at least 0.12 eV.", "Its bands, in r²SCAN, touch or overlap only slightly, and that functional can close a real gap."]}, "run_times": {"relaxation_and_ground_state": ["The learned potential PET-MAD, first guess at the structure, which DFT may not use (32 atoms): 19 s on 4 vCPUs (AMD EPYC).", "r²SCAN single point (32 atoms, 12 k-points, spin-polarised): 37 s on 4 vCPUs (AMD EPYC).", "r²SCAN single point, 3 runs (32 atoms): from 9 s (60 k-points, light settings) to 21 s (60 k-points, spin-polarised, light settings) on 16 vCPUs (AMD EPYC), summing to 49 s.", "r²SCAN relaxation (32 atoms, 60 k-points, 7 steps): 27 s on 16 vCPUs (AMD EPYC).", "r²SCAN single point with band energies, 3 runs (32 atoms, 72 k-points): from 29 s (bands at 49 k-points) to 40 s (bands at 87 k-points) on 16 vCPUs (AMD EPYC), summing to 1.7 min.", "Together these used 51 vCPU-minutes."]}}